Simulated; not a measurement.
{"formula": "KMoO3(IO3)", "space_group": "P2_1/c", "property": "relaxed structure and formation energy", "method": {"name": "r²SCAN", "program": "dft", "known_error": "On oxides and halides in our tests, it missed measured formation enthalpies by 0.07 eV per atom and volumes by 1% on average. Its competing phases and elements may have used any of our builds. Put on one zero, their energies agreed within 0.13 meV per atom in nine of ten, but about one magnetic run in fifty ended in another state."}, "notes": ["A learned potential took the relaxation's first steps, and DFT finished it. No distortion of lower symmetry was looked for, except any that an order of spins or orbitals brings, so the crystal may be unstable against one.", "The values with spin–orbit coupling rest on a further run, with no atom moved. All the others leave it out.", "The hull is built from a list of measured and predicted phases of these elements, in the same method. Most of those were relaxed by a learned potential and then loosely by DFT, which in a few left the potential's cell as it was.", "In our tests the cohesive energies of 22 transition metals missed by 0.4 eV per atom on average, and a compound carries its elements' errors in proportion.", "A label such as O1 counts that element's sites, in the structure's order.", "The formation energy is relative to bcc K, bcc Mo, solid I₂ and O₂ molecules.", "In a wide-gap oxide of Ti, V, Nb, Ta, Mo or W, the gap in r²SCAN is typically 0 to 15% below the measured edge of absorption, by our tests."], "values": {"formation_energy_eV_per_atom": -1.495, "energy_above_hull_meV_per_atom": 0, "cohesive_energy_eV_per_atom": 4.25, "band_gap_eV": 3.38, "gap_is_direct": true, "least_direct_gap_eV": 3.38, "density_g_per_cm3": 4.22, "volume_Å3_per_atom": 15.64, "magnetic_order": "none", "formation_energy_with_spin_orbit_eV_per_atom": -1.488, "band_gap_with_spin_orbit_eV": 3.36, "least_direct_gap_with_spin_orbit_eV": 3.36, "dimensions_of_bonding": 3, "is_polar": false, "nearest_neighbours_Å": {"Mo–O": 1.71, "I–O": 1.78, "K–O": 2.77}, "neighbours": {"K": "9 O at 2.77 to 3.26 Å [1 more O at 3.71 Å]", "Mo": "6 O (3 at 1.71 to 1.82 and 3 at 2.11 to 2.23 Å) [MoO₆ octahedron, uneven bonds, angles 76 to 102°]", "I": "3 O (1 at 1.78, 1 at 1.85 and 1 at 1.86 Å) [IO₃ trigonal pyramid]", "O1": "1 I at 1.78 Å and 2 K at 2.77 and 3.04 Å", "O2": "1 I at 1.85 Å, 1 Mo at 2.19 Å (I–O–Mo 120°) and 2 K at 2.97 and 3.11 Å", "O3": "1 Mo at 1.75 Å and 2 K at 2.83 and 2.92 Å", "O4": "1 I at 1.86 Å, 1 Mo at 2.23 Å (I–O–Mo 120°) and 1 K at 2.94 Å", "O5": "1 Mo at 1.71 Å and 1 K at 2.77 Å", "O6": "2 Mo at 1.82 and 2.11 Å (150° apart) and 1 K at 3.26 Å"}, "shortest_distances_of_other_pairs_Å": {"Mo–Mo": 3.8, "K–Mo": 3.86}, "lowest_mixture_of_other_formulas": [{"formula": "K2MoI4O14", "space_group": "C2/c", "share_of_atoms": 0.583, "formation_energy_eV_per_atom": -0.976, "structure_is_from": "the Materials Project"}, {"formula": "K2Mo4O13", "space_group": "Pbca", "share_of_atoms": 0.264, "formation_energy_eV_per_atom": -2.191, "structure_is_from": "the Materials Project"}, {"formula": "K2Mo2O7", "space_group": "P-1", "share_of_atoms": 0.153, "formation_energy_eV_per_atom": -2.25, "structure_is_from": "the Materials Project"}], "energy_above_that_mixture_meV_per_atom": -4}, "structure": {"cell": {"a": 7.536, "b": 7.497, "c": 10.77, "beta": 112.26}, "sites": [["K", "4e", 0.0847, 0.2302, 0.4259], ["Mo", "4e", 0.4889, 0.4984, 0.2199], ["I", "4e", 0.3092, 0.6756, 0.4552], ["O", "4e", 0.0651, 0.7145, 0.3519], ["O", "4e", 0.2703, 0.5473, 0.589], ["O", "4e", 0.268, 0.5693, 0.1011], ["O", "4e", 0.3487, 0.0259, 0.8678], ["O", "4e", 0.3555, 0.0505, 0.3566], ["O", "4e", 0.4717, 0.2421, 0.6981]], "relaxed_in": "r²SCAN", "before_relaxation": {"source": "a calculated one from the Materials Project", "space_group": "P2_1/c", "cell": {"a": 7.72, "b": 7.565, "c": 10.943, "beta": 111.76}, "sites": [["K", "4e", 0.0811, 0.2288, 0.4226], ["Mo", "4e", 0.4904, 0.5014, 0.2218], ["I", "4e", 0.3123, 0.6746, 0.4558], ["O", "4e", 0.0728, 0.713, 0.3532], ["O", "4e", 0.2713, 0.5475, 0.5889], ["O", "4e", 0.2716, 0.5659, 0.1001], ["O", "4e", 0.3519, 0.0288, 0.8692], ["O", "4e", 0.3543, 0.0511, 0.3557], ["O", "4e", 0.476, 0.2439, 0.6981]]}}, "notes_on_the_results": {"notes": ["Through its 6 O, Mo shares corners with 2 Mo (Mo–O–Mo 150°) and 2 I. Through its 3 O, I shares corners with 2 Mo. That count leaves out K.", "Another structure of this formula, one from the Materials Project in space group Pbca, lies 6 meV per atom above the crystal.", "The relaxed crystal is itself among the listed phases, one from the Materials Project, and the Materials Project or the COD lists a sample in its space group.", "No moments survive from a start with parallel spins.", "The band gap is direct, at Γ."]}, "run_times": {"relaxation_and_ground_state": ["The learned potential PET-MAD, first guess at the structure, which DFT may not use (36 atoms): 15 s on 4 vCPUs (AMD EPYC).", "r²SCAN single point, 2 runs (36 atoms): 16 s (3×3×3 k-mesh, spin-polarised) and 18 s (72 k-points) on 16 vCPUs (AMD EPYC).", "r²SCAN single point (36 atoms, 12 k-points): 19 s on 4 vCPUs (AMD EPYC).", "r²SCAN relaxation (36 atoms, 3×3×3 k-mesh, 8 steps): 31 s on 16 vCPUs (AMD EPYC).", "r²SCAN single point with band energies, 2 runs (36 atoms, 3×3×3 k-mesh): 11 s (bands at 5 k-points) and 24 s (bands at 55 k-points) on 16 vCPUs (AMD EPYC).", "r²SCAN+SOC single point with band energies (36 atoms, 12 k-points, bands at 14 k-points): 26 s on 16 vCPUs (AMD EPYC).", "Together these used 36 vCPU-minutes."]}}